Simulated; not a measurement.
{"formula": "TlBr", "space_group": "Pm-3m", "property": "the electronic and static permittivities, Born charges and optical vibrations at Γ", "method": {"name": "the dielectric response, starting from the crystal as relaxed in B3LYP", "program": "our DFT code", "run_in": "B3LYP", "as_run": ["Our DFT code calculated the response to a field and the vibrations at Γ by perturbation theory in B3LYP, for the relaxed crystal."], "by_quantity": ["birefringence: B3LYP, of the electrons alone, at long wavelengths; in size", "refractive index: B3LYP, of the electrons alone, at long wavelengths"], "in_general": "Perturbation theory gives the electronic permittivity and, except in most magnets, the Born charges. Where it can't take the ground state's functional, another stands in. Harmonic vibrations give the ions' part. Against measurements, r²SCAN's electronic permittivity was typically 5% off (HSE06's 2%), at worst 31% high or 66% low, and the top frequency 3%. Across 120 crystals, r²SCAN's static permittivity was typically 4% off below 20, and 21% above. Our DFT code gives the electrons' response and force constants. A repeat uses VASP. Our own scripts take slopes where runs give only forces or Berry phases, impose symmetry and sum rules, find the modes, and apply Gonze and Lee's formulas."}, "notes": ["Our DFT code calculated the response to a field and the vibrations at Γ by perturbation theory in B3LYP, for the relaxed crystal."], "caution": "Some of these results are doubtful; see the notes after them.", "values": {"electronic_permittivity": 4.65, "static_permittivity": null, "refractive_index": 2.156, "birefringence": 0, "lowest_optical_vibration_at_Γ_in_cm⁻¹": -21, "highest_vibration_at_Γ_without_the_longitudinal_shift_in_cm⁻¹": -21, "highest_vibration_at_Γ_with_the_longitudinal_shift_in_cm⁻¹": 97}, "structure": {"cell": {"a": 4.143}, "sites": [["Tl", "1a", 0, 0, 0], ["Br", "1b", 0.5, 0.5, 0.5]], "relaxed_in": "B3LYP", "starting_structure": "a measured one from the Crystallography Open Database"}, "notes_on_the_results": {"notes": ["Electronic permittivity ε∞, with the ions held: 4.65. Well below the gap and above the vibrations, the mean gives a refractive index of 2.156.", "Born charges in e, as means over directions: Tl +1.95, Br −1.95.", "The static permittivity is too unsure to count as a result. A vibration at Γ is imaginary, at 21i cm⁻¹, so in B3LYP the crystal would distort, unless zero-point motion or heat holds it. The ions' response holds only at a minimum. Moving the atoms along the vibration at 21i cm⁻¹ would lower the space group to P4mm, R3m or Amm2, or further, depending on how its components are combined. From the electrons and the real vibrations alone, the static permittivity would be 4.65.", "Optical vibrations at Γ, without the longitudinal shift, in cm⁻¹: 21i* (×3). Those marked * are infrared-active. With the field that a long polar wave brings, the highest frequency in any direction is 97 cm⁻¹."], "on_the_method": {"caveats": ["The static permittivity is too unsure to count as a result. A vibration at Γ is imaginary, at 21i cm⁻¹, so in B3LYP the crystal would distort, unless zero-point motion or heat holds it."]}}, "run_times": {"this_calculation": ["Our DFT code, B3LYP DFPT Γ-point phonons with their ground state (2 atoms, 256 k-points): 51 s on 16 vCPUs (Intel Xeon).", "Our DFT code, B3LYP single point (2 atoms, 54 k-points): 6 s on 16 vCPUs (Intel Xeon).", "Our DFT code, B3LYP DFPT permittivity and Born charges with their ground state, 2 runs (2 atoms): 7 s (54 k-points) and 56 s (256 k-points) on 16 vCPUs (Intel Xeon).", "Together these used 32 vCPU-minutes."]}}